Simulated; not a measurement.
{"formula": "Eu4Sb2O", "space_group": "I4/mmm", "property": "plasma frequency and Fermi velocity", "method": {"name": "r²SCAN+rVV10", "program": "The DFT code and BoltzTraP2 26.3.1", "known_error": "In our tests on 28 metals, its plasma frequencies missed the measured ones by 13% in the median and were mostly too high, most of all in the magnets Fe and FeSn, at 1.7 and 2.6 times the measured."}, "notes": ["BoltzTraP2 interpolated the bands from 264 irreducible k-points. The sums over the Fermi surface are at 300 K, without spin–orbit coupling. The plasma frequency is Drude's, unscreened. All electrons are taken to have one mean free path λ, which isn't calculated. Correlations that make electrons heavier are left out.", "These are the figures of the magnetic order that is given, and can change much with that order.", "The remaining notes are on the crystal's structure and ground state.", "r²SCAN can make the volume of a compound of divalent Eu 5% too small."], "caution": "Some of these results are doubtful; see the notes after them.", "structure": {"cell": {"a": 4.839, "c": 16.73}, "sites": [["Eu", "4c", 0, 0.5, 0], ["Eu", "4e", 0, 0, 0.1661], ["Sb", "4e", 0, 0, 0.3618], ["O", "2a", 0, 0, 0]], "relaxed_in": "r²SCAN+rVV10", "starting_structure": "a calculated one from the Materials Project"}, "values": {"plasma_frequency_eV": 0.49, "rms_fermi_velocity_1e5_m_per_s": 2.06, "resistivity_times_mean_free_path_1e-16_ohm_m2": 454, "lowest_plasma_frequency_eV": 0.46, "highest_plasma_frequency_eV": 0.53, "resistivity_times_mean_free_path_along_best_axis_1e-16_ohm_m2": 430, "resistivity_times_mean_free_path_along_worst_axis_1e-16_ohm_m2": 466, "spin_polarisation_of_current_percent": 100}, "ground_state": {"method": "r²SCAN+rVV10", "program": "dft", "energy_above_hull_meV_per_atom": 0, "magnetic_order": "ferromagnetic"}, "notes_on_the_results": {"notes": ["The plasma frequency is 0.46 eV in the ab plane and 0.53 along c, with a root mean square of 0.49.", "The resistivity times λ is 466 × 10⁻¹⁶ Ω m² in the ab plane and 430 along c, with a harmonic mean of 454.", "The mean plasma frequency is 0.48 eV for the majority spin and 0.02 eV for the minority spin, which add in squares. In these sums the two spins have 0.06 and 0.00 states per eV and atom. With one relaxation time, the current's spin polarisation is 100%, in favour of the majority spin.", "r²SCAN+rVV10 puts europium's filled 4f states too high, so the real crystal may be a semiconductor, with no Fermi surface.", "In this method it has few carriers, whose number rests on a slight overlap of the bands, so these figures are only rough.", "The remaining notes are on the crystal's structure and ground state.", "r²SCAN puts europium's filled 4f states too high, which often closes a gap, and then makes its magnetic order unreliable. In that functional the crystal's electrons nearly fill whole bands, so the real one may well be a semiconductor.", "Spin–orbit coupling takes the ground state's density of states at the Fermi level from 0.08 to 0.22 per eV per atom.", "r²SCAN+rVV10 can choose the wrong magnetic order in a metal."]}, "run_times": {"this_property": ["r²SCAN+rVV10 single point with band energies, 5 runs (7 atoms, 512 k-points, spin-polarised): from 23 s (bands at 46 k-points) to 65 s (bands at 320 k-points) on 16 vCPUs, summing to 2.9 min.", "BoltzTraP2, band interpolation and Boltzmann transport, 3 runs (7 atoms, 26 bands): from 7 s (264 irreducible k-points) to 9 s (108 irreducible k-points) on 4 vCPUs (AMD EPYC), summing to 24 s.", "Together these used 48 vCPU-minutes."]}}